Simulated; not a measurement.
{"formula": "InHfF6", "space_group": "Fm-3m", "property": "magnetic ordering temperature, exchange couplings and magnons", "method": {"name": "r²SCAN fit to collinear orders' energies, with a classical Monte Carlo", "program": "The DFT code and UppASD 6.0.2", "known_error": "Our tests had too few crystals with such spins to give its error."}, "notes": ["The couplings are from the energies of collinear orders, with the relaxed crystal held. 10 runs were made, in cells of up to 32 atoms. The k-meshes have 32 to 64 points.", "The Curie–Weiss temperature is much rougher than an ordering temperature, and can have the wrong sign where couplings compete.", "A coupling's neighbours are the number of such pairs that an atom of its first site has, on average.", "With the same couplings, quantum spins S would have mean-field and Curie–Weiss temperatures (S + 1)/S times as large as these classical ones.", "The values leave out spin–orbit coupling.", "The remaining notes are on the crystal's structure and ground state.", "r²SCAN can choose the wrong magnetic order, or give one to a crystal that really has none."], "caution": "Some of these results are doubtful; see the notes after them.", "structure": {"cell": {"a": 8.618}, "sites": [["In", "4a", 0, 0, 0], ["Hf", "4b", 0.5, 0.5, 0.5], ["F", "24e", 0.2675, 0, 0]], "relaxed_in": "r²SCAN", "starting_structure": "a calculated one from the Alexandria database"}, "values": {"neel_temperature_K": 68, "mean_field_temperature_K": 92, "curie_weiss_temperature_K": -92, "model_keeps_the_order": true, "magnon_bandwidth_meV": 48, "mean_spins_with_what_they_induce_μB": {"In": 1.0}, "chief_couplings": [{"pair": "In–In", "distance_Å": 8.62, "neighbours": 6, "spins": "opposed", "J_meV": -3.98}]}, "ground_state": {"method": "r²SCAN", "program": "dft", "energy_above_hull_meV_per_atom": 166, "magnetic_order": "antiferromagnetic"}, "notes_on_the_results": {"notes": ["No d or f shell in it has a moment of over 0.25 μB, so the model takes the atoms with the largest moments for its spins. Such moments needn't act as rigid spins, so its temperatures may be far off.", "They are fitted to E = −Σ J e·e over pairs of unit vectors, so a positive J favours parallel spins. There are 2 couplings, out to 8.6 Å, which take in those of longer bonds. Of the couplings, 1 is too small to tell from none, and taken as none. The fit misses the energies by 0.33 meV per spin, where those energies span 24 meV per spin. So large a misfit could hide weak couplings that matter, so the results are rough.", "All of one atom's couplings add up to: In +23.9 meV. In such a sum each counts as positive where it favours this order. In the model, parallel spins lie 24 meV per spin above this order, with the structure held.", "In the model this order is stable against every small turn, so no spiral, canting or other order lies lower.", "The order's stiffness depends on distant couplings, which stand in for all longer ones, so the Monte Carlo's figure is rough.", "The magnons are from linear spin-wave theory without anisotropy, and long waves travel at 36 km/s. But the long waves depend too much on distant couplings for that to be given as a value.", "The remaining notes are on the crystal's structure and ground state.", "Where a spin is spread over several atoms, as here, the gap in r²SCAN was typically about half of HSE06's in our tests."]}, "run_times": {"this_property": ["r²SCAN single point, 4 runs (16 atoms, 64 k-points, spin-polarised): 15 to 20 s each on 4 vCPUs (AMD EPYC), summing to 69 s.", "r²SCAN single point, 6 runs (32 atoms, spin-polarised): from 12 s to 19 s (both of those: 36 k-points) on 16 vCPUs (AMD EPYC), summing to 92 s.", "UppASD, classical Heisenberg Monte Carlo temperature scan with the model's ground state and spin waves (2 spins and 6 couplings per cell, supercells of some thousands of spins): 16 s on 16 vCPUs (Intel Xeon).", "Together these used 33 vCPU-minutes."]}}